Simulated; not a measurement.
{"formula": "SrGa2O4", "space_group": "P2_1", "property": "point defect", "of": {"defect": "N on O's site", "site": ["O", "2a", 0.4293, 0.1685, 0.2643]}, "method": {"name": "r²SCAN supercell at one k-point, searched from several starting structures in PBEsol, corrected for its size, and set against HSE06's band edges", "program": "VASP 6.6.1, with our DFT code for the band edges and the permittivity, and pydefect 0.10.1 for the correction", "known_error": "Twenty-four acceptors' levels were 0.26 eV from measured ones on average, and mostly too deep; formation energies were 0.5 eV off for Schottky and Frenkel pairs, nearly all in halides, and a like calculation of neutral oxygen vacancies was 0.8 eV off."}, "notes": ["N₂ and O₂ are taken as no richer than at 1000 K and 1 bar, and all else is at 0 K.", "The remaining notes are on the crystal's structure and ground state.", "The gap in r²SCAN is typically 20 to 30% too narrow, by our tests."], "caution": "Some of these results are doubtful; see the notes after them.", "structure": {"cell": {"a": 5.316, "b": 8.984, "c": 8.496, "beta": 93.77}, "sites": [["Sr", "2a", 0.1964, 0, 0.0361], ["Sr", "2a", 0.2459, 0.008, 0.49], ["Ga", "2a", 0.1927, 0.6756, 0.3242], ["Ga", "2a", 0.2239, 0.6726, 0.7159], ["Ga", "2a", 0.2694, 0.3449, 0.2024], ["Ga", "2a", 0.2942, 0.333, 0.8094], ["O", "2a", 0.0627, 0.7931, 0.852], ["O", "2a", 0.0894, 0.4841, 0.7298], ["O", "2a", 0.0961, 0.7361, 0.5201], ["O", "2a", 0.1165, 0.1568, 0.7898], ["O", "2a", 0.3419, 0.4925, 0.3469], ["O", "2a", 0.3694, 0.4075, 0.0103], ["O", "2a", 0.3944, 0.8293, 0.2699], ["O", "2a", 0.4293, 0.1685, 0.2643]], "relaxed_in": "r²SCAN", "starting_structure": "a guess, made by putting other elements into another crystal's structure, and relaxing or resizing it with learned potentials"}, "values": {"host_band_gap_eV": 4.81, "stable_charges": [1, 0, -1], "transition_levels": [{"charges": "+1/0", "above_valence_band_eV": 1.05, "below_conduction_band_eV": 3.76}, {"charges": "0/-1", "above_valence_band_eV": 2.7, "below_conduction_band_eV": 2.1}], "formation_energy_with_fermi_level_at_valence_band_top_eV": {"+1": 1.41, "0": 2.47, "-1": 5.17}, "formation_energy_with_fermi_level_in_mid_gap_eV": 2.47, "growth_for_these_energies": {"favours_the_defect": "most", "chemical_potentials_from_elements_at_0_K_eV": {"N": -1.03, "O": -3.4}, "in_equilibrium_with": ["N₂ gas at 1000 K and 1 bar", "solid Sr₃Ga₄O₉ from the Materials Project", "solid GaN from the Materials Project"]}, "unpaired_electrons": {"+1": 2, "0": 1, "-1": 0}, "capture_of_a_carrier": {"charge_before": -1, "captures": "hole", "zero_phonon_line_eV": 2.7, "relaxation_energy_eV": 0.98, "mean_phonon_energy_meV": 49, "huang_rhys_factor": 19.9, "classical_barrier_to_nonradiative_capture_eV": 0.76, "emission_peak_if_radiative_eV": 1.73, "emission_width_at_300_K_eV": 0.6}}, "ground_state": {"method": "r²SCAN", "program": "our DFT code", "energy_above_hull_meV_per_atom": 7, "magnetic_order": "none"}, "notes_on_the_results": {"notes": ["Charges from +1 to −1 were calculated, in a supercell of 56 atoms whose images lie 9.7 Å apart. There, at one mean-value k-point, away from Γ, VASP relaxed twelve defect structures with PBEsol, and then, with r²SCAN, the best at each charge that the defect held. A relaxation stops, often at its first step in the second functional, once it is predicted to gain under 4 meV more in the first or 8 meV in the second, and that gain is counted. One that runs out of steps may have up to 50 meV left. The size correction (after Kumagai and Oba) uses a static permittivity of 7.8 to 11.1 by axis. Of three sites it is on the one that is lowest at a charge of −1, by 0.04 and 0.35 eV in PBEsol. Its other charges were started only there, and on another site its levels may differ. Of the eight sites that O has, only three were calculated.", "Aligned by the mean electrostatic potential, HSE06's valence-band top lies 0.77 eV below r²SCAN's, and its conduction-band bottom 0.34 eV above r²SCAN's, whose gap is 3.70 eV with the supercell's settings. Unless it is said below, a deep level stays put while those edges move, so its depth changes by that edge's shift.", "At a charge of −1, it has 2 Ga at 1.83 Å and 2 Sr at 2.53 to 2.60 Å, where O had 2 Ga at 1.85 Å and 2 Sr at 2.64 to 2.70 Å. At a charge of 0, with one unpaired electron and 83% of the atoms' spin on one N, it has 2 Ga at 1.89 Å and 2 Sr at 2.64 to 2.88 Å, where O had 2 Ga at 1.85 Å and 2 Sr at 2.64 to 2.70 Å. At a charge of +1, with two unpaired electrons and 71% of the atoms' spin on one N, it has 2 Ga at 1.92 to 1.95 Å, where O had 2 Ga at 1.85 Å and 2 Sr at 2.64 to 2.70 Å (of which 2 Sr are now 2.94 to 2.98 Å away).", "At a charge of −1 the defect can capture a hole from the valence-band top, which frees 2.70 eV. The atoms then move, by 2.6 amu^½ Å in mass-weighted distance, and give 0.98 eV to phonons, so the emission peaks at 1.73 eV. Of that relaxation, 0.44 eV is the correction for the cell's size, mostly for the ions' polarisation beyond it. The motion and its forces are only those within the cell. By the forces that set off that motion, the phonons' mean energy is 49 meV, and so the Huang–Rhys factor is 20. That makes the band 0.52 eV wide at half its height in the cold, and 0.60 eV at 300 K. The two states' parabolas cross 0.76 eV up, which is the classical barrier to capture without light. Any error in HSE06's gap passes into these energies. Stiff modes rule the phonons' mean energy, so the Huang–Rhys factor is a lower bound. The hole is taken from its band's edge, though by this method it first traps itself in this crystal, by 1.02 eV, which would lower the zero-phonon line by as much. In our tests in GaN, this method's emission peaks were 0.15 to 0.9 eV too low.", "By this method, the last hole at a charge of +1 is bound hardly more deeply, if at all, than one that traps itself in the perfect crystal, which gains 1.02 eV with its self-interaction avoided. So it may belong or pass to the host, and that charge may not be stable. Each charge's spin was chosen at a k-point that splits degenerate levels, and in PBEsol unless another came close there, so a higher one may be the true one. Only the nearest neighbours are listed, so longer bonds may be left out. HSE06 often makes so wide a gap too narrow, by a few tenths of an eV or, in the widest, by over 2 eV, so levels may lie further from one edge or both than is given, and one just inside the true gap may be missed. The edges' error also passes into the formation energies of charged states, and of those with a shallow or localised carrier.", "The remaining notes are on the crystal's structure and ground state.", "The crystal lies 7 meV per atom above another structure of this formula, one from the Materials Project in space group P2_1/c."]}, "run_times": {"this_property": ["Our DFT code, r²SCAN single point (28 atoms, 24 k-points): 35 s on 4 vCPUs (Intel Xeon).", "Our DFT code, HSE06 single point (28 atoms, 16 k-points): 3.2 min on 16 vCPUs (Intel Xeon).", "Our DFT code, r²SCAN single point with band energies (28 atoms, 54 k-points, bands at 4 k-points): 11 s on 16 vCPUs (AMD EPYC).", "Our DFT code, r²SCAN DFPT Γ-point phonons, permittivity and Born charges with their ground state (28 atoms, 24 k-points, further k-points of its own for the field's response): 6.7 min on 16 vCPUs (Intel Xeon).", "pydefect, finite-size charge corrections, 12 runs: 2 to 3 s each on 4 vCPUs, summing to 29 s.", "Its runs, timed or not, include those on the perfect crystal, and any on an element, but not those behind its hull of competing phases."]}}